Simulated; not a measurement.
{"formula": "Ca5Ni2Sb", "space_group": "I4/mcm", "property": "orbital make-up of the electronic states", "method": {"name": "r²SCAN, with Löwdin's projections of the states", "program": "our DFT code", "known_error": "In our tests on 61 crystals, our DFT code and VASP agreed within 0.05 eV on a centre and 1 point on a share nine times in ten, but another choice of orbitals often changes a share by 10 to 60% of itself, and typically moves a centre by 0.1 eV, or by 0.3 for an early metal's d and 0.7 for a metal's p."}, "notes": ["Our DFT code projects the states on free atoms' orbitals, made orthogonal by Löwdin's method, and our own script averages over energy, so counts and shares are approximate.", "A shell's centre is the mean energy of the middle 80% of its filled states, over all its element's atoms, and its marks are the means around their 10% and 90% points. Its count includes its share of the bonds, so a formally empty shell has one too.", "Energies are from the Fermi level, and states are counted down to −12 eV, or −17 for Sb 5s and Sb 5p. A shell may have gaps between its marks, so its centre is a mean and needn't be a level. Weight in a distant band can pull a mark far out, and the centre too.", "Densities of states are of both spins, and are converged to about 5%, except beside narrow peaks and in dips. Those at the Fermi level are averaged over about 0.1 eV, so beside a steep edge they take in its tail.", "The rest of the states lies in shells that aren't named, such as most elements' outer s, or in no orbital, as between the atoms. Most metals' empty p shells aren't projected on, so their neighbours' counts and shares take in part of that weight.", "The empty d shell of Ca is projected on for the shares, and not for the counts.", "The d shell of Ca is wide enough to take in part of the neighbours' states, so its weight at the Fermi level can be too high.", "These states are calculated without spin–orbit coupling, which would split Sb 5p."], "values": {"filled_shells": {"Ni 3d": {"electrons_per_atom": 9.1, "centre_eV": -1.42, "lower_mark_eV": -2.1, "upper_mark_eV": -0.8}, "Sb 5s": {"electrons_per_atom": 1.8, "centre_eV": -9.49, "lower_mark_eV": -9.6, "upper_mark_eV": -7.2}, "Sb 5p": {"electrons_per_atom": 4.9, "centre_eV": -2.67, "lower_mark_eV": -3.4, "upper_mark_eV": -1.3}}, "states_at_the_fermi_level_per_eV_per_atom": 0.51, "mean_states_per_eV_per_atom_in_ranges_from_the_fermi_level": {"−1.5 to 0 eV": 1.24, "−0.3 to 0 eV": 0.61, "0 to 0.3 eV": 0.44, "0 to 1.5 eV": 0.73}, "shares_at_the_fermi_level_percent": {"Ca 3d": 39, "Ni 3d": 16, "Sb 5p": 8, "the rest": 37}, "states_at_the_fermi_level_per_eV_per_atom_of_its_element": {"Ca 3d": 0.31, "Ni 3d": 0.33, "Sb 5s": 0.013, "Sb 5p": 0.32}}, "structure": {"cell": {"a": 7.636, "c": 14.828}, "sites": [["Ca", "4c", 0, 0, 0], ["Ca", "16l", 0.1755, 0.6755, 0.134], ["Ni", "8h", 0.395, 0.895, 0], ["Sb", "4a", 0, 0, 0.25]], "relaxed_in": "r²SCAN", "starting_structure": "a calculated one, made by putting other elements into a structure from the Materials Project or the Crystallography Open Database and relaxing it with the learned potential PET-OMat"}, "ground_state": {"method": "r²SCAN", "program": "our DFT code", "energy_above_hull_meV_per_atom": 53, "magnetic_order": "none"}, "notes_on_the_results": {"notes": ["Within 1.5 eV of the Fermi level the density of states, per eV and atom and averaged over about 0.1 eV, is highest (2.89) at −0.90 eV. It stays above half of that from −1.28 to −0.78 eV. Within 1.5 eV of the Fermi level it is lowest (0.30) at +0.35 eV."]}, "run_times": {"this_property": ["Our DFT code, r²SCAN single point with density of states, 2 runs (16 atoms, 6×6×6 k-mesh, 10×10×10 k-mesh for the density of states): 43 to 49 s each on 16 vCPUs.", "Of these, the runs added for the analysis of the shells (methods run: r²SCAN) used 11 vCPU-minutes.", "Of these, the runs added for the analysis of the Fermi level (methods run: r²SCAN) used 13 vCPU-minutes.", "A calculation may also rest on runs that weren't added for it."]}}